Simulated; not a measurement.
{"formula": "FeIrO4", "space_group": "P2/c", "property": "plasma frequency and Fermi velocity", "method": {"name": "r²SCAN+U (U = 2.5 eV on Fe)", "program": "The DFT code and BoltzTraP2 26.3.1", "known_error": "In our tests on 28 metals, its plasma frequencies missed the measured ones by 13% in the median and were mostly too high, most of all in the magnets Fe and FeSn, at 1.7 and 2.6 times the measured."}, "notes": ["BoltzTraP2 interpolated the bands from 1176 irreducible k-points. The sums over the Fermi surface are at 300 K, without spin–orbit coupling. The plasma frequency is Drude's, unscreened. All electrons are taken to have one mean free path λ, which isn't calculated. Correlations that make electrons heavier are left out.", "These figures depend on the U, and this method can leave a real Mott insulator metallic.", "These are the figures of the magnetic order that is given, and can change much with that order.", "The remaining notes are on the crystal's structure and ground state.", "The magnetic orders were compared without spin–orbit coupling, which is strong on Ir, and can change which is lowest.", "r²SCAN+U can choose the wrong magnetic order, or give one to a crystal that really has none."], "caution": "The crystal's structure or ground state is in some doubt; see the notes after the results.", "values": {"plasma_frequency_eV": 1.65, "rms_fermi_velocity_1e5_m_per_s": 1.73, "resistivity_times_mean_free_path_1e-16_ohm_m2": 35.0, "lowest_plasma_frequency_eV": 1.3, "highest_plasma_frequency_eV": 2.04, "resistivity_times_mean_free_path_along_best_axis_1e-16_ohm_m2": 23.7, "resistivity_times_mean_free_path_along_worst_axis_1e-16_ohm_m2": 54.0, "spin_polarisation_of_current_percent": 43}, "structure": {"cell": {"a": 4.417, "b": 5.582, "c": 5.087, "beta": 91.49}, "sites": [["Fe", "2e", 0, 0.1484, 0.25], ["Ir", "2f", 0.5, 0.6513, 0.25], ["O", "4g", 0.2361, 0.1185, 0.5851], ["O", "4g", 0.2702, 0.388, 0.0751]], "relaxed_in": "r²SCAN+U (U = 2.5 eV on Fe)", "starting_structure": "a calculated one from the Open Quantum Materials Database"}, "ground_state": {"method": "r²SCAN+U", "program": "dft", "energy_above_hull_meV_per_atom": 56, "magnetic_order": "ferrimagnetic"}, "notes_on_the_results": {"notes": ["The plasma frequency is 2.04 eV at 4° from c, 1.54 at 4° from the normal to the bc plane and 1.30 along b, with a root mean square of 1.65.", "The resistivity times λ is 23.7 × 10⁻¹⁶ Ω m² at 8° from c, 40.1 at 8° from the normal to the bc plane and 54.0 along b, with a harmonic mean of 35.0.", "The mean plasma frequency is 1.40 eV for the majority spin and 0.89 eV for the minority spin, which add in squares. In these sums the two spins have 0.32 and 0.05 states per eV and atom, with root-mean-square velocities of 1.57 and 2.52 × 10⁵ m/s. With one relaxation time, the current's spin polarisation is 43%, in favour of the majority spin.", "The remaining notes are on the crystal's structure and ground state.", "Another structure of this formula, one from Alexandria in space group I4_1md, lies 48 meV per atom below the crystal.", "The crystal comes out as a metal with its U, which suits insulators: a U favours moments, and an order of charges or orbitals that would open a gap can be missed."]}, "run_times": {"this_property": ["r²SCAN+U single point with band energies, 6 runs (12 atoms, 672 k-points, spin-polarised): from 18 s (bands at 171 k-points) to 52 s (bands at 588 k-points) on 16 vCPUs, summing to 3.0 min.", "BoltzTraP2, band interpolation and Boltzmann transport, 3 runs (12 atoms, 7 bands): from 3 s (171 irreducible k-points) to 8 s (1,176 irreducible k-points) on 4 vCPUs (AMD EPYC), summing to 15 s.", "Together these used 49 vCPU-minutes."]}}